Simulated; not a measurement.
{"formula": "SiC", "space_group": "P6_3mc", "property": "a dopant's or impurity's charge states, levels and formation energy", "of": {"defect": "In on Si's site", "site": ["Si", "2b", "1/3", "2/3", 0.2501]}, "series": ["Guests on Si's site in SiC (P6_3mc)", "In on Si's site in different crystals"], "results": {"r²SCAN": {"method": {"name": "r²SCAN supercell at one k-point, searched from several starting structures in PBEsol, corrected for its size, and set against HSE06's band edges, with the energies of the states that are stable or nearly so from a larger supercell of 184 atoms", "program": "VASP 6.6.1 for the supercells and the alignment of the band edges, and our DFT code for the host's permittivities, gap in HSE06 and competing phases, with our own scripts for the search, the relaxations and the size correction", "known_error": "As it's run here, 23 levels of single acceptors were 0.20 eV from measured ones on average, or 48% of their mean depth, and mostly too deep. It gave no value for 1 more, which may be the harder ones. The tests of the method as it's run here weren't blind: the calculation, and our rules for which values count, were refined after results on those cases had been seen, though nothing was fitted to them. With earlier builds and no larger supercell, a blind test missed our pass mark on 15 acceptors, whose depths were 0.20 eV from measured ones on average (75% of the mean depth), and mostly too large. Formation energies were checked only for 8 interstitial 3d metals in Si, and were 0.43 eV (16%) from measured ones on average, and mostly too low.", "formation_energies": "They are VASP's, all lowered by 0.03 eV, which is our DFT code's difference from it on single points at a charge of −1, each with its own elements. That is because VASP's PAW files here are lighter."}, "values": {"host_band_gap_in_HSE06_eV": 3.14, "stable_charges": [0, -1], "further_charges_may_be_stable": true, "transition_levels": [{"charges": "0/-1", "above_valence_band_eV": null, "below_conduction_band_eV": null}], "formation_energy_with_fermi_level_at_valence_band_top_eV": {"0": null, "-1": 4.71}, "formation_energy_with_fermi_level_in_mid_gap_eV": 3.14, "growth_for_these_energies": {"favours_the_defect": "most", "chemical_potentials_from_elements_at_0_K_eV": {"In": 0.0, "Si": -0.59}, "in_equilibrium_with": ["elemental C", "elemental In"]}}, "bader_charges": {"method": "Bader's partition of r²SCAN's density in our DFT code, on VASP's structures and spins, in units of e. They are usually much smaller than formal charges.", "by_the_cell's_charge": {"−1": {"guest": 1.24, "atom_that_it_replaces": 2.88, "nearest_neighbours": [{"element": "C", "count": 4, "mean_charge": -2.68, "in_the_perfect_crystal": -2.89}]}}}, "second_code": {"method": "Our DFT code repeated the stable states in r²SCAN as single points on VASP's structures and spins, with its own PAW files and its own energies of the elements. It then searched each for a lower electronic state, with the spin free and the atoms held. The structures, the band edges, any change in a larger supercell and any hydrogen-like estimate are taken from the first calculation, so those aren't checked.", "formation_energy_from_the_elements_in_mid_gap": {"VASP_eV": 3.75, "dft_eV": 3.73, "difference_as_percent": -0.7}, "search_by_charge": {"−1": "It found no state more than 0.05 eV lower."}}}, "HSE06": {"method": {"name": "HSE06 supercell at one k-point, with the atoms relaxed from where r²SCAN left them after a search in PBEsol, and corrected for its size, with r²SCAN's changes of energy in a larger supercell of 184 atoms", "program": "Our DFT code, after the semilocal runs in VASP 6.6.1, with our own scripts for the search, the relaxations and the size correction", "known_error": "As it's run here, 22 levels of single acceptors were 0.12 eV from measured ones on average, or 29% of their mean depth. It gave no value for 2 more, which may be the harder ones. The tests of the method as it's run here weren't blind: the calculation, and our rules for which values count, were refined after results on those cases had been seen, though nothing was fitted to them."}, "values": {"host_band_gap_eV": 3.14, "stable_charges": [0, -1], "transition_levels": [{"charges": "0/-1", "above_valence_band_eV": 0.45, "below_conduction_band_eV": 2.69, "doubt": "Its hole may be widely spread, which in so small a cell makes it too deep"}]}}, "DD-RSH-CAM": {"method": {"name": "DD-RSH-CAM supercell at one k-point, with the atoms relaxed from where r²SCAN left them after a search in PBEsol, and corrected for its size, with r²SCAN's changes of energy in a larger supercell of 184 atoms", "program": "Our DFT code, after the semilocal runs in VASP 6.6.1, with our own scripts for the search, the relaxations and the size correction", "known_error": "As it's run here, 20 levels of single acceptors were 0.53 eV from measured ones on average, or 122% of their mean depth, and mostly too deep. We count that as a miss. It gave no value for 4 more, which may be the harder ones. The tests of the method as it's run here weren't blind: the calculation, and our rules for which values count, were refined after results on those cases had been seen, though nothing was fitted to them."}, "values": {"stable_charges": null, "transition_levels": null}}}, "formation_energy_from_the_elements_in_mid_gap": {"about": "The guest comes from its element at 0 K, and any atom that it replaces returns to its own, so no compound limits their chemical potentials. The Fermi level is in the middle of HSE06's gap, and each method has its own lowest charge there. The elements have r²SCAN's structures and magnetic orders in each method, but for weak moments and moves worth under 0.05 eV, and any change that r²SCAN found in a larger supercell is added in each. Unless it's noted otherwise, the r²SCAN and rev-vdW-DF2 values are VASP's, shifted by our DFT code's difference from it on single points in r²SCAN. The HSE06 value comes from the same code and supercells as its levels, with no dispersion forces. The rev-vdW-DF2 value comes from single points in VASP on r²SCAN's structures and spins, at each charge within 0.5 eV of the lowest in r²SCAN. HSE06's and rev-vdW-DF2's formation energies haven't been checked against measurements.", "r²SCAN": {"program": "VASP, shifted towards our DFT code", "charge": -1, "energy_eV": 3.73}, "HSE06": {"program": "our DFT code", "charge": -1, "energy_eV": 3.75, "by_charge_with_fermi_level_at_valence_band_top_eV": {"0": 4.87, "−1": 5.32}}, "rev-vdW-DF2": {"program": "VASP, shifted towards our DFT code", "charge": -1, "energy_eV": 3.82}, "agreement": {"on_the_sign": "they agree", "spread_eV": 0.09, "spread_as_percent_of_the_mean_size": 2}}, "explaining_quantities": {"about": "These are for the first supercell, and the charges that came out stable, except those whose energy is only an estimate. Each functional relaxes from the last one's structure, and stops once it's predicted to gain under 8 meV more (16 in r²SCAN, after its first step), so distances may be a few hundredths of an Å off its own minimum, or still the last one's. One k-point can split bonds that should be equal, by as much as 6% for a soft centre in a narrow gap, and so a splitting of that size doesn't show a real distortion. A guest's move off its site may be false too. Orbitals are Kohn–Sham ones at the supercell's one k-point, which misses the band edges, and count from that functional's own valence-band top with no correction for the cell's charge, so they aren't transition levels. The nearest atoms needn't all be bonded.", "host_band_edges_on_r²SCAN's_structure_with_the_mean_potentials_aligned": {"r²SCAN": {"valence_band_top_eV": 0.0, "conduction_band_bottom_eV": 2.61}, "HSE06": {"valence_band_top_eV": -0.48, "conduction_band_bottom_eV": 2.66}}, "host_static_permittivity_in_r²SCAN_principal_values": [9.8, 9.8, 10.4], "r²SCAN": {"moments_and_shares": "within VASP's atomic spheres", "nearest_atoms_of_the_replaced_atom_Å": {"C": [1.89, 1.89, 1.89, 1.89]}, "by_charge": {"-1": {"nearest_atoms_Å": {"C": [2.11, 2.11, 2.11, 2.12]}, "guest_off_its_site_Å": 0.01, "largest_move_of_a_host_atom_Å": 0.23, "the_cell's_moment_μB": 0, "highest_filled_orbital": {"eV": 0.1, "percent_on_the_guest": 9}, "lowest_empty_orbital": {"eV": 3.02, "percent_on_the_guest": 0}}}}, "HSE06": {"moments_and_shares": "Hirshfeld's and Voronoi's, in our DFT code", "nearest_atoms_of_the_replaced_atom_Å": {"C": [1.89, 1.89, 1.89, 1.89]}, "by_charge": {"0": {"nearest_atoms_Å": {"C": [2.11, 2.12, 2.15, 2.17]}, "guest_off_its_site_Å": 0.02, "largest_move_of_a_host_atom_Å": 0.26, "the_cell's_moment_μB": 1, "moment_on_the_guest_μB": 0.07, "highest_filled_orbital": {"eV": -0.06, "percent_on_the_guest": 6}, "lowest_empty_orbital": {"eV": 0.56, "percent_on_the_guest": 6}}, "-1": {"nearest_atoms_Å": {"C": [2.12, 2.12, 2.12, 2.13]}, "guest_off_its_site_Å": 0.01, "the_cell's_moment_μB": 0, "highest_filled_orbital": {"eV": 0.09, "percent_on_the_guest": 4}, "lowest_empty_orbital": {"eV": 3.55, "percent_on_the_guest": 0}}}}, "DD-RSH-CAM": {"moments_and_shares": "Hirshfeld's and Voronoi's, in our DFT code", "nearest_atoms_of_the_replaced_atom_Å": {"C": [1.89, 1.89, 1.89, 1.89]}, "by_charge": {"+1": {"is_settled": false, "nearest_atoms_Å": {"C": [2.08, 2.16, 2.17, 2.18]}, "guest_off_its_site_Å": 0.03, "largest_move_of_a_host_atom_Å": 0.27, "the_cell's_moment_μB": 2, "moment_on_the_guest_μB": 0.15, "highest_filled_orbital": {"eV": -0.19, "percent_on_the_guest": 1}, "lowest_empty_orbital": {"eV": 0.74, "percent_on_the_guest": 8}}, "0": {"is_settled": false, "nearest_atoms_Å": {"C": [2.11, 2.11, 2.14, 2.18]}, "guest_off_its_site_Å": 0.03, "largest_move_of_a_host_atom_Å": 0.27, "the_cell's_moment_μB": 1, "moment_on_the_guest_μB": 0.07, "highest_filled_orbital": {"eV": -0.06, "percent_on_the_guest": 6}, "lowest_empty_orbital": {"eV": 0.9, "percent_on_the_guest": 7}}, "-1": {"is_settled": false, "nearest_atoms_Å": {"C": [2.13, 2.13, 2.13, 2.13]}, "guest_off_its_site_Å": 0.01, "largest_move_of_a_host_atom_Å": 0.25, "the_cell's_moment_μB": 0, "highest_filled_orbital": {"eV": 0.09, "percent_on_the_guest": 4}, "lowest_empty_orbital": {"eV": 3.76, "percent_on_the_guest": 0}}}}}, "structure": {"host": {"relaxed_in": "r²SCAN", "relaxed_by": "our DFT code", "cell": {"a": 3.078, "c": 10.077}, "sites": [["Si", "2a", 0, 0, 0], ["Si", "2b", "1/3", "2/3", 0.2501], ["C", "2a", 0, 0, 0.1874], ["C", "2b", "1/3", "2/3", 0.4381]], "starting_structure": "a calculated one from the Alexandria database"}, "defect_in_r²SCAN": {"supercell_vectors_Å": [[0.0, 0.0, 10.077], [9.233, 5.331, 0.0], [0.0, 10.662, 0.0]], "the_16_nearest_atoms_from_the_guest_by_charge_Å": {"-1": [["C", 0.0, -1.98, -0.71], ["C", 1.72, 0.99, -0.71], ["C", -1.72, 0.99, -0.71], ["C", 0.0, 0.0, 2.12], ["Si", 1.57, 2.68, -0.02], ["Si", 3.1, 0.02, -0.02], ["Si", 1.53, -2.7, -0.02], ["Si", -1.58, 2.68, -0.02], ["Si", -1.53, -2.7, -0.02], ["Si", -3.11, 0.02, -0.02], ["Si", 0.0, -1.78, 2.56], ["Si", 0.0, -1.81, -2.53], ["Si", 1.54, 0.89, 2.56], ["Si", -1.54, 0.89, 2.56], ["Si", 1.57, 0.91, -2.53], ["Si", -1.57, 0.91, -2.53]]}}}, "notes": {"on all the methods": ["Charges from +1 to −1 were calculated, in a supercell of 96 atoms whose images lie 10.1 Å apart. There, at one mean-value k-point, away from Γ, VASP relaxed 34 defect structures with PBEsol, and then, with r²SCAN, the best at each charge that the defect held. A relaxation stops, often at its first step in the second functional, once it is predicted to gain under 4 meV more in the first or 8 meV in the second (16 after its first step), and that gain is counted. One that runs out of steps may have up to 50 meV left. The size correction (after Kumagai and Oba) uses a static permittivity of 9.8 to 10.4 by axis. Of the structures in PBEsol, 12 began from random distortions on the reported site, at charges of +1, 0 and −1. Where PBEsol left other forms near the best there, the lowest few were relaxed in r²SCAN too. That stage found no clearly lower state that is counted. Each of two sites of Si had its own search through the charges. The numbers here are for the site Si2, on which the defect costs least in PBEsol at a charge of −1.", "An element's sites are numbered in the order in which the structure lists them.", "Every value leaves out spin–orbit coupling, which in r²SCAN hardly changes the host's gap.", "The host was relaxed with its symmetry kept. On a coarser k-mesh that both codes took, VASP's gap with the supercell's PAW files differs from our DFT code's in HSE06 by +0.004 eV (+0.1%), and in DD-RSH-CAM by +0.027 eV (+0.8%).", "DD-RSH-CAM's share of exact exchange comes from the electronic permittivity in r²SCAN, and wasn't made self-consistent. Fitted to the screening in the random-phase approximation on r²SCAN's bands, its inverse range is 1.45 Å⁻¹.", "The search can still miss a lower structure. In 91 settled defects of a random sample, twelve further random starting structures at each charge that they held lowered the least energy at some Fermi level by over 0.1 eV in 11, in r²SCAN's first supercell. The median of those falls was 0.4 eV (17% of the gap), and the largest 1.9 eV. Counting unstable charges too, 27 of 424 states fell by over 0.1 eV. This record's values include no such further random structures.", "To scale any error here, 0.1 eV is 3.2% of this crystal's gap in HSE06. The tests and other runs of ours that the methods' notes cite mostly used earlier builds of the programs."], "on r²SCAN": ["Aligned by the mean electrostatic potential, HSE06's valence-band top lies 0.48 eV below r²SCAN's, and its conduction-band bottom 0.05 eV above r²SCAN's, whose gap is 2.61 eV with the supercell's settings. Unless it is said below, a deep level stays put while those edges move, so its depth changes by that edge's shift.", "With r²SCAN, VASP also relaxed the states that are stable or nearly so in a larger supercell, of 184 atoms whose images lie 13.0 Å apart, and corrected them likewise. That changed their energies by −0.02 eV at +1 and −0.02 eV at −1. The results include those changes, while the structures are the first cell's. Any other charge takes the change of the nearest one that was repeated. Counting from the valence-band top, the first cell alone gave (0/−1) not settled.", "The level (0/−1) isn't settled: at a charge of 0, the search for a trapped hole found, as its lowest, one that has at most a quarter of its orbital on any one atom, and whose depth this method can't give. Such a carrier can still be a small polaron that one atom shares with its neighbours. By r²SCAN or r²SCAN+rVV10, with the self-interaction taken out, most that we examined had over two thirds of their orbital on seven atoms. It isn't known whether the defect can turn positive.", "At a charge of −1, it has 4 C at 2.11 Å, where Si had 4 C at 1.89 Å.", "The levels on the other site are only for information, and are from r²SCAN's energies in the first supercell, counted from HSE06's valence-band top. On Si1 it costs 0.04 eV more in mid-gap, and has (0/−1) not settled. So a lower state on another site may have been missed.", "These further numbers aren't settled. A state at a charge of 0 isn't counted, since a carrier might trap itself more deeply. If it is counted, then by r²SCAN's own states, at +1, 0 and −1, (0/−1) lies 0.29 eV above the valence-band top. A carrier in a wide orbital is counted from its band edge there, and moves with it from r²SCAN to HSE06. The energy of a hole in a wide orbital depends on the cell. At its one k-point, the perfect crystal's highest filled level lies 0.13 eV below the valence-band top. At a charge of 0 the search for a trapped hole found one that is bound by 0.57 eV, but only 19% of it lies on its leading atom. The distortion that traps the hole costs 0.33 eV, so that its light would peak at 2.24 eV.", "These numbers aren't settled, and are only for information. With the Fermi level at the valence-band top, the formation energy came out at 4.56 eV or less at a charge of 0. A bound isn't a run's energy, but that of the next charge with a weakly bound carrier added.", "With the Fermi level at the valence-band top, the formation energy is 4.57 eV at a charge of +1. By these runs that charge is never stable, and in a larger cell the defect may not keep it.", "HSE06 often makes so wide a gap too narrow, by a few tenths of an eV or, in the widest, by over 2 eV, so levels may lie further from one edge or both than is given, and one just inside the true gap may be missed. The edges' error also passes into the formation energies of charged states, and of those with a shallow or localised carrier.", "The chemical potentials rest on energies at 0 K in r²SCAN, by our DFT code, of the elements, the host and any competing phases, each relaxed within its symmetry and searched for lower magnetic states in small cells. Those phases were picked from lists of known and predicted crystals by earlier calculations and learned potentials' estimates, so one may have been missed. Unmeasured cells that seem to be only the host with a little of the guest weren't counted.", "Only the nearest neighbours are listed, so longer bonds may be left out."], "on HSE06": ["Our DFT code then relaxed the perfect cell and four of the defect's structures in HSE06, on the same lattice. The perfect cell's atoms hardly moved. The valence-band top and the gap of 3.14 eV are HSE06's by our DFT code for the crystal's own cell, whose atoms were relaxed likewise, but on a k-mesh and with its symmetry kept. That hardly changed the gap.", "A carrier is widely spread in the hybrid. In so small a cell such a hole's exchange with itself and the size correction tend to make its level too deep, and it may really be shallow.", "At each structure's end our DFT code searched for a lower electronic state, with the net spin free. The atoms were held in that search, so it can miss a state that is lower only once they have moved. For the states that count it found none more than 0.03 eV lower.", "With r²SCAN, VASP also relaxed the states that are stable or nearly so in a larger supercell, of 184 atoms whose images lie 13.0 Å apart, and corrected them likewise. That changed their energies by −0.02 eV at +1 and −0.02 eV at −1. HSE06 wasn't run in that cell, and its energies at those charges are given the same changes. Any other charge takes the change of the nearest one that was repeated.", "As the Fermi level rises through the gap, the defect's charge goes from 0 to −1. (0/−1) lies 0.45 eV above the valence-band top and 2.69 eV below the conduction-band bottom. No positive state was found to be stable in the gap (though the crossing (+1/0) lies only 0.03 eV inside the valence band).", "Counting from the valence-band top, the study from r²SCAN's energies, in the same gap, has (0/−1) not settled.", "At a charge of −1, it has 4 C at 2.12 Å, where Si had 4 C at 1.89 Å. At a charge of 0, with one unpaired electron and 33% of the atoms' spin on two C, it has 4 C at 2.11 to 2.17 Å, where Si had 4 C at 1.89 Å.", "The defect's own relaxation in HSE06 gained 0.02 eV at +1, 0.02 eV at 0 and 0.01 eV at −1. At a charge of 0 a carrier has a wide orbital, which in so small a cell gains up to 0.13 eV too much by exchange with itself, so it may be bound that much less. At a charge of 0 the hybrid started from a structure that may spread the hole too far in so polar a crystal, so its level may be deeper.", "The following capture's numbers are only for information, and aren't settled, since a carrier has a wide orbital, which so small a cell confines. At a charge of 0 the defect can capture an electron from the conduction-band bottom, which frees 2.69 eV. The atoms then move, by 0.5 amu^½ Å in mass-weighted distance, and give 0.24 eV to phonons, so the emission peaks at 2.44 eV. Of that relaxation, 0.09 eV is the correction for the cell's size, mostly for the ions' polarisation beyond it. The motion and its forces are only those within the cell. By the forces that set off that motion, the phonons' mean energy is 85 meV, and so the Huang–Rhys factor is 2.8. That makes the band 0.34 eV wide at half its height in the cold, and 0.35 eV at 300 K. The two states' parabolas cross 6.2 eV up, which is the classical barrier to capture without light. Any error in HSE06's gap passes into these energies.", "The levels on the other site are only for information, and are from r²SCAN's energies in the first supercell, counted from HSE06's valence-band top. On Si1 it costs 0.04 eV more in mid-gap, and has (0/−1) not settled. So a lower state on another site may have been missed.", "HSE06 often makes so wide a gap too narrow, by a few tenths of an eV or, in the widest, by over 2 eV, so levels may lie further from one edge or both than is given, and one just inside the true gap may be missed.", "Only the nearest neighbours are listed, so longer bonds may be left out."], "on DD-RSH-CAM": ["Our DFT code then relaxed the perfect cell and four of the defect's structures in DD-RSH-CAM, on the same lattice. The perfect cell's atoms hardly moved. The valence-band top and the gap of 3.34 eV are DD-RSH-CAM's by our DFT code for the crystal's own cell, whose atoms were relaxed likewise, but on a k-mesh and with its symmetry kept. That hardly changed the gap. DD-RSH-CAM's share of exact exchange falls from 100% at short range to 15% at long range, which is the inverse of the crystal's electronic permittivity, and is half way between at 0.3 Å.", "At each structure's end our DFT code searched for a lower electronic state, with the net spin free. The atoms were held in that search, so it can miss a state that is lower only once they have moved. For the states that count it found none more than 0.03 eV lower.", "With r²SCAN, VASP also relaxed the states that are stable or nearly so in a larger supercell, of 184 atoms whose images lie 13.0 Å apart, and corrected them likewise. That changed their energies by −0.02 eV at +1 and −0.02 eV at −1. DD-RSH-CAM wasn't run in that cell, and its energies at those charges are given the same changes. Any other charge takes the change of the nearest one that was repeated.", "Its levels in DD-RSH-CAM aren't settled, since at a charge of +1 and 0 a carrier has a wide orbital, which in so small a cell gains up to 0.3 eV too much by exchange with itself.", "Counting from the valence-band top, the study from r²SCAN's energies, in HSE06's gap of 3.1 eV, has (0/−1) not settled.", "These further numbers aren't settled. By DD-RSH-CAM's own states, at +1, 0 and −1, (+1/0) lies 0.14 eV above the valence-band top, and (0/−1) lies 0.63 eV above the valence-band top. The energy of a hole in a wide orbital depends on the cell. At its one k-point, the perfect crystal's highest filled level lies 0.14 eV below the valence-band top, and the hole gains up to 0.27 eV by exchange with itself."]}, "run_times": ["HSE06 single point, with a search for lower states, in our DFT code, 2 runs (96 atoms): 107 to 147 s each on 8 vCPUs (AMD EPYC).", "HSE06 relaxation, with a search for lower states, in our DFT code (96 atoms): 65 s on 8 vCPUs (AMD EPYC).", "HSE06 band edges of the host in our DFT code, 2 runs (8 atoms): 6 to 9 s each on 16 vCPUs (AMD EPYC).", "HSE06 relaxation of the host's own cell in our DFT code (8 atoms): 11 s on 8 vCPUs (AMD EPYC).", "HSE06 relaxation, with a search for lower states, in our DFT code, 4 runs (96 atoms): 15 to 31 s each on one H200.", "DD-RSH-CAM single point, with a search for lower states, in our DFT code (96 atoms): 237 s on 8 vCPUs (AMD EPYC).", "DD-RSH-CAM relaxation, with a search for lower states, in our DFT code (96 atoms): 75 s on 8 vCPUs (AMD EPYC).", "DD-RSH-CAM band edges of the host in our DFT code, 2 runs (8 atoms): 7 to 9 s each on 16 vCPUs (AMD EPYC).", "DD-RSH-CAM relaxation of the host's own cell in our DFT code (8 atoms): 19 s on 8 vCPUs (AMD EPYC).", "DD-RSH-CAM relaxation, with a search for lower states, in our DFT code, 4 runs (96 atoms): 27 to 47 s each on one H200.", "HSE06 single point of a reference in our DFT code, 2 runs (1 to 2 atoms): 7 to 20 s each on 8 vCPUs (AMD EPYC).", "r²SCAN single point, with a search for lower states, in our DFT code, 2 runs (96 atoms): 28 to 39 s each on 8 vCPUs (AMD EPYC).", "r²SCAN single point of a reference in our DFT code, 2 runs (1 to 2 atoms): 2 to 3 s each on 8 vCPUs (AMD EPYC)."]}